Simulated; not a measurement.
{"formula": "BeAl2O4", "space_group": "Pnma", "property": "relaxed structure and ground state", "method": {"name": "AM05", "program": "VASP 6.6.1", "in_general": "The crystal is relaxed with density functional theory in VASP, a plane-wave PAW code, using AM05, a GGA functional, with spin. DFT starts from a learned potential's guess (PET-MAD or PET-OMat) where that lies near the starting structure, and from the starting structure too where the guess goes far. A few collinear magnetic orders are tried wherever a moment survives, and the relaxation keeps the starting symmetry unless such an order lowers it. All this is at 0 K, for perfectly ordered crystals, without zero-point energy, spin–orbit coupling, a Hubbard U or long-range dispersion forces. VASP gives the energies, forces and stresses, and our own optimiser moves the atoms and the cell, with the stress corrected for the finite cutoff."}, "structure": {"cell": {"a": 9.432, "b": 5.49, "c": 4.438}, "sites": [["Be", "4c", 0.0924, 0.25, 0.4326], ["Al", "4a", 0, 0, 0], ["Al", "4c", 0.2724, 0.25, 0.995], ["O", "4c", 0.0904, 0.25, 0.7869], ["O", "4c", 0.4333, 0.25, 0.2407], ["O", "8d", 0.1634, 0.0158, 0.2565]], "relaxed_in": "AM05", "starting_structure": "a measured one from the Crystallography Open Database", "before_relaxation": {"space_group": "Pnma", "cell": {"a": 9.396, "b": 5.471, "c": 4.424}, "sites": [["Be", "4c", 0.0929, 0.25, 0.4333], ["Al", "4a", 0, 0, 0], ["Al", "4c", 0.2731, 0.25, 0.9949], ["O", "4c", 0.0901, 0.25, 0.7874], ["O", "4c", 0.433, 0.25, 0.2422], ["O", "8d", 0.1631, 0.0154, 0.2568]]}}, "values": {"volume_Å3_per_atom": 8.21, "density_g_per_cm3": 3.67, "band_gap_eV": 6.35, "least_direct_gap_eV": 6.35, "magnetic_order": "none"}, "measured": ["Measured at 298 K: a = 9.396 Å, b = 5.471 Å and c = 4.424 Å (Hazen and Finger, Physics and Chemistry of Minerals, 1987; COD 9005861). The relaxed volume is 1.1% larger. In the measured cell, the relaxed fractional coordinates put every atom within 0.01 Å of its measured place."], "notes_on_the_results": {"notes": ["Relaxed BeAl₂O₄: space group Pnma, 28 atoms in the primitive cell, 8.21 Å³ per atom, 3.67 g/cm³", "Neighbours: Be has 4 O (1 at 1.57, 2 at 1.65 and 1 at 1.69 Å) [BeO₄ tetrahedron, angles 98 to 119°]. Al1 has 6 O (2 at 1.87, 2 at 1.90 and 2 at 1.92 Å) [AlO₆ octahedron, angles 83 to 97°]. Al2 has 6 O at 1.87 to 2.01 Å [AlO₆ octahedron, angles 79 to 100°]. O1 has 1 Be at 1.57 Å and 3 Al (2 at 1.87 and 1 at 1.95 Å). O2 has 1 Be at 1.69 Å and 3 Al (1 at 1.87 and 2 at 1.90 Å). O3 has 1 Be at 1.65 Å and 3 Al (1 at 1.90, 1 at 1.92 and 1 at 2.01 Å). The shortest Be–Al distance is 2.52 Å, Al–Al 2.75 Å and Be–Be 3.31 Å.", "Elemental O couldn't be calculated in AM05, so there is no formation energy.", "Magnetism: no moments survive from a start with parallel spins.", "Band gap (AM05): 6.35 eV, direct, at Γ."]}, "run_times": {"this_calculation": ["VASP, AM05 single point, 2 runs (28 atoms): 50 s (24 k-points, spin-polarised, light settings) and 67 s (80 k-points) on 32 vCPUs (AMD EPYC).", "The learned potential PET-OMat, finite-difference Hessian to precondition DFT's relaxation (28 atoms): 14 s on 4 vCPUs (AMD EPYC).", "VASP, AM05 relaxation (28 atoms, 24 k-points, 3 steps): 94 s on 32 vCPUs (AMD EPYC).", "VASP, AM05 single point with band energies (28 atoms, 48 k-points, bands at 90 k-points): 2.6 min on 32 vCPUs (Intel Xeon).", "Together these used 3.3 vCPU-hours."]}}